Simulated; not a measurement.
{"formula": "CoAuO2", "space_group": "P6_3/mmc", "property": "lattice thermal conductivity", "of": {"temperature_K": 300}, "method": {"name": "the phonons' Boltzmann equation with three-phonon, four-phonon and isotope scattering, and wave-like tunnelling between branches, on forces from r²SCAN+U", "program": "The DFT code, phono3py 4.13 and FourPhonon 1.3, with our own scripts for the force constants", "known_error": "In our test of r²SCAN near 300 K on 44 crystals that are bonded in three dimensions, it lay typically 13% above single crystals' measured values and 50% above polycrystals', and one in ten was off by a factor of 2."}, "notes": ["The conductivity is a mean over directions, for the perfect lattice as it is at 0 K, whether or not that survives to this temperature.", "The force constants were fitted to the forces in 78 randomly displaced supercells, with Born charges found by perturbation theory with r²SCAN+U.", "The strongest bonds set the cubic forces' share, which says little of a loosely held atom.", "The carriers' medians are weighted by the heat that each mode carries, and that of the free path needn't be the product of the other two. These medians follow whichever modes still carry the heat, so more scattering can raise them.", "Branches are counted from the lowest at each wavevector.", "The phonons' mesh has 1,445 wavevectors, and a listed mode's share of the heat is that of all its equivalent wavevectors together. The modes nearest Γ also stand for the longer waves that the mesh misses, so their shares, and those of the lowest frequencies, depend on the mesh.", "The grains' walls are taken to scatter every phonon. The values by axis within one grain include tunnelling.", "The crystal is taken as perfectly ordered, and any mixing of its elements on one kind of site, as in a solid solution, would usually lower the conductivity, and greatly if their masses differ widely.", "Wavevectors q are in the reciprocal axes of the conventional cell.", "The values leave out spin–orbit coupling.", "The remaining notes are on the crystal's structure and ground state.", "In a compound of low-spin Fe, Co or Ni without moments, the gap in r²SCAN+U can be too wide as well as too narrow.", "With spin–orbit coupling a gap in r²SCAN+U is usually too narrow, so it needn't be nearer the real one than the gap without."], "caution": "Some of these results are doubtful; see the notes after them.", "structure": {"cell": {"a": 2.89, "c": 12.145}, "sites": [["Co", "2a", 0, 0, 0], ["Au", "2c", "1/3", "2/3", 0.25], ["O", "4f", "1/3", "2/3", 0.0783]], "relaxed_in": "r²SCAN+U (U = 2.3 eV on Co)", "starting_structure": "a calculated one from the Materials Project"}, "values": {"conductivity_W_per_m_K": 73, "conductivity_by_axis_W_per_m_K": {"a": 87, "b": 87, "c": 45}, "isotopically_pure_conductivity_W_per_m_K": 73, "conductivity_in_100_nm_grains_W_per_m_K": 37, "conductivity_by_axis_within_one_100_nm_grain_W_per_m_K": {"a": 48, "b": 48, "c": 16}, "frequency_below_which_heat_is_carried_in_100_nm_grains_cm-1": {"50%": 186, "90%": 340}, "percent_of_heat_by_the_lowest_three_branches_in_100_nm_grains": 17, "lattice_thermal_diffusivity_mm2_per_s": 26, "isochoric_heat_capacity_MJ_per_m3_K": 2.77, "heat_carriers": {"median_free_path_nm": 99, "median_speed_km_per_s": 3.9, "median_lifetime_ps": 23, "percent_of_heat_capacity_that_carries_half_the_heat": 5.7}, "frequency_below_which_heat_is_carried_cm-1": {"50%": 140, "90%": 317}, "percent_of_heat_by_frequency_cm-1": {"0 to 50": 13, "50 to 100": 22, "100 to 150": 18, "150 to 200": 15, "200 to 250": 10, "250 to 300": 10, "300 to 350": 6, "350 to 400": 4, "over 400": 2}, "percent_of_heat_by_branch": {"1": 9, "2": 6, "3": 8, "4": 5, "5": 7, "6": 6, "7 to 24": 58}, "modes_that_carry_the_most_heat": [{"branch": 5, "at": "q = (1/17, 0, 2/5)", "equivalent_wavevectors": 12, "frequency_cm-1": 76, "speed_km_per_s": 5.7, "lifetime_ps": 73, "percent_of_heat": 1.6}, {"branch": 1, "at": "q = (1/17, 0, 0)", "equivalent_wavevectors": 6, "frequency_cm-1": 15, "speed_km_per_s": 2.1, "lifetime_ps": 540, "percent_of_heat": 1.2}, {"branch": 1, "at": "q = (0, 0, 1/5)", "equivalent_wavevectors": 2, "frequency_cm-1": 11, "speed_km_per_s": 2.0, "lifetime_ps": 1900, "percent_of_heat": 1.0}, {"branch": 2, "at": "q = (0, 0, 1/5)", "equivalent_wavevectors": 2, "frequency_cm-1": 11, "speed_km_per_s": 2.0, "lifetime_ps": 1900, "percent_of_heat": 1.0}, {"branch": 3, "at": "q = (1/17, 0, 1/5)", "equivalent_wavevectors": 12, "frequency_cm-1": 48, "speed_km_per_s": 4.7, "lifetime_ps": 50, "percent_of_heat": 1.0}, {"branch": 2, "at": "q = (1/17, 0, 1/5)", "equivalent_wavevectors": 12, "frequency_cm-1": 32, "speed_km_per_s": 3.4, "lifetime_ps": 91, "percent_of_heat": 1.0}, {"branch": 7, "at": "q = (1/17, 0, 1/5)", "equivalent_wavevectors": 12, "frequency_cm-1": 93, "speed_km_per_s": 4.3, "lifetime_ps": 81, "percent_of_heat": 0.9}, {"branch": 7, "at": "q = (1/17, 0, 0)", "equivalent_wavevectors": 6, "frequency_cm-1": 85, "speed_km_per_s": 5.1, "lifetime_ps": 110, "percent_of_heat": 0.9}], "heat_capacity_weighted_anharmonic_linewidth_percent_of_frequency": 0.45, "cubic_forces_at_classical_thermal_displacements_percent_of_harmonic": 14, "four_phonon_percent_of_heat_carrying_phonons_scattering": 9, "tunnelling_percent_of_conductivity": 0}, "ground_state": {"method": "r²SCAN+U", "program": "dft", "energy_above_hull_meV_per_atom": 0, "magnetic_order": "none"}, "notes_on_the_results": {"notes": ["The conductivity would be 21% higher without four-phonon scattering, and 7% lower in the relaxation-time approximation. The rise without four-phonon scattering is more than those collisions' share suggests, partly since it rests on modes with little other scattering, which are sampled coarsely.", "Our own correction for the longest sound waves, which phono3py's mesh samples poorly, gives 3% of the conductivity.", "By the fitted force constants, the lowest optical mode at Γ is 61 cm⁻¹, moving the atoms mostly perpendicular to c, with 67% of its kinetic energy on Co and 33% on O; and the lowest mode of the waves that double the cell, at A, is 29 cm⁻¹, moving the atoms mostly perpendicular to c, with 62% of its kinetic energy on Au, 25% on Co and 13% on O. Under 40 cm⁻¹ the fit can be off by tens of cm⁻¹, and can hide a weak instability. A mode can be low because its atoms are heavy, so these shares needn't show which atom is held most loosely.", "A separate calculation of its harmonic spectrum, by frozen waves, found no imaginary mode at its own wavevectors."]}, "run_times": {"this_property": ["Drawing of randomly displaced supercells: 1 s on 4 vCPUs (AMD EPYC).", "r²SCAN+U single point, 44 runs: from 10 s (24 atoms, 50 k-points) to 39 s (40 atoms, 24 k-points) on 16 vCPUs, summing to 13 min.", "r²SCAN+U single point, 38 runs: from 13 s (24 atoms, 32 k-points) to 46 s (32 atoms, 24 k-points) on 4 vCPUs (AMD EPYC), summing to 19 min.", "r²SCAN+U DFPT permittivity and Born charges with their ground state (8 atoms, 243 k-points, 432-point k-mesh for the density and further k-points of its own for the field's response): 61 s on 4 vCPUs (AMD EPYC).", "phono3py and FourPhonon, phonon Boltzmann transport with three-phonon scattering and randomly sampled four-phonon processes, after a fit of force constants to given forces (8 atoms, 1,445 three-phonon q-points): 6.6 min on 16 vCPUs (AMD EPYC).", "Together these used 6.5 vCPU-hours."]}}